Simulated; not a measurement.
{"material": "amorphous Nb₀.₈Y₀.₂O₂.₃ on monolayer WSe₂", "family": "amorphous insulators on monolayer channels", "design": {"channel": "WSe2", "host": "Nb", "guest": "Y", "share": 0.2, "nitrogen": 0}, "what": "one periodic stack of amorphous Nb₀.₈Y₀.₂O₂.₃ and monolayer WSe₂, with two interfaces", "formula": "Nb29W12Y7H8O87Se24", "method": "A stack is periodic, with one perfect trigonal prismatic sheet of 12 formula units between the two faces of a film of the insulator. The film was melted and quenched alone by the learned potential PET-MAD, with every mass set to 25 u, and four hydrogens on each face, which extra anions balance (two H₂O in an oxide). Restraints kept it within 21 Å, the anions apart, and each hydrogen on an anion near its face. That potential, with D3's dispersion, laid the sheet on the film and set the stack's height. Then r²SCAN+rVV10 relaxed its atoms for up to about eight steps at Γ, and r²SCAN at one other k-point lined up the sheet and the film's middle by the potentials at their atoms. The insulator's edges are medians over 6 cells of the glass alone, which PET-MAD quenched and r²SCAN relaxed. They are from PBE0 with 1/ε∞ of exact exchange, in one snapshot of PET-MAD's zero-point and 300 K vibrations. The sheet is cut from the 2H crystal, as r²SCAN+rVV10 relaxes that. Its edges are the free sheet's in HSE06, each moved as spin–orbit coupling moves r²SCAN's. The code is our DFT code, but for the crystal, the spin–orbit shifts and the glass's ε∞, which are VASP's.", "check_against_measurements": {"summary": "This method failed its check, against 20 barriers for holes by photoemission on MoS₂ and WS₂ of one or more layers. A change of insulator was 1.31 eV off (root mean square), where 0.5 was allowed and predicting no change gives 1.28. The values were 1.0 eV off, and the worst, one each of TiO₂ and ZnO, 2.5 eV. Three changes of channel on silica were 0.95 eV off, against 0.57. Six conduction edges by internal photoemission were from 0.4 eV too low to 1.4 eV too high. These figures are from before hydrogen was tethered to the anions in the melt. The channel's gap, which the barrier for electrons subtracts, is unchecked, as are the density, the permittivity and the bonds.", "properties": {}}, "caveats": ["The barriers rest on the dipoles of the film's faces, which the potential and the assumed amount of hydrogen set, and the standard errors leave that out. The potential feels no long-range field, and nothing keeps a film unpolarised. So a stack's barriers are for the film's middle, between faces whose own can differ by 2 eV. An insulator that is grown on a sheet may meet it quite differently, and its screening of the sheet's gap isn't included.", "A stack has a gap if r²SCAN gives it over 0.3 eV at its one k-point. The others are averaged in, and the mean is unsound if they are the majority.", "By our own rule, a cell is partly crystallised if its cations' strongest Bragg peak is over half a perfect crystal's. Glassy ones have 0.15 to 0.4 of it, and some lie between.", "The hybrid's gaps of these glasses can miss those of real films by about 2 eV either way. Silica's is 9.9 eV against a measured 8.9 (Afanas'ev and Stesmans, 2000).", "The quick quench leaves defects in some films, such as molecules of water, or silicon with under four anions."], "this_stack": {"electron_barrier_ev": -0.483, "hole_barrier_ev": 4.023, "r2scan_gap_at_one_k_point_ev": 0.933}, "mean_of_all_stacks": {"electron_barrier_ev": -0.048, "hole_barrier_ev": 3.588, "percent_with_a_gap": 100.0}, "partly_crystallised": false, "strongest_bragg_peak_of_the_cations": 0.19, "closest_pair_across_without_hydrogen": {"atoms": "Se–O", "angstrom": 2.95}, "hydrogens_on_no_anion": 0, "oxygens_with_two_or_more_hydrogens": 1, "quench_ps": 15.0, "structure_from_learned_potential": {"lattice_angstrom": [[11.424, 0.0, 0.0], [-5.712, 9.894, 0.0], [0.0, 0.0, 24.683]], "sites_fractional": [["W", 0.1772, 0.6501, 0.0713], ["Se", 0.843, 0.3167, 0.0037], ["Se", 0.8427, 0.3155, 0.1383], ["W", 0.343, 0.9819, 0.0705], ["Se", 0.0107, 0.6489, 0.0043], ["Se", 0.0099, 0.6494, 0.1388], ["W", 0.1767, 0.1491, 0.07], ["Se", 0.8413, 0.8132, 0.0052], ["Se", 0.8435, 0.816, 0.1385], ["W", 0.3423, 0.4831, 0.0705], ["Se", 0.0088, 0.1485, 0.0032], ["Se", 0.0099, 0.1486, 0.1374], ["W", 0.509, 0.8162, 0.071], ["Se", 0.1758, 0.4831, 0.0034], ["Se", 0.1759, 0.4825, 0.138], ["W", 0.5093, 0.3162, 0.0708], ["Se", 0.1762, 0.9817, 0.0028], ["Se", 0.1777, 0.9835, 0.1373], ["W", 0.6751, 0.6483, 0.0718], ["Se", 0.3435, 0.3165, 0.0029], ["Se", 0.3421, 0.3166, 0.1368], ["W", 0.8424, 0.9819, 0.0709], ["Se", 0.5101, 0.6496, 0.0038], ["Se", 0.5079, 0.649, 0.1385], ["W", 0.6767, 0.1488, 0.0706], ["Se", 0.3431, 0.8158, 0.0032], ["Se", 0.3431, 0.8167, 0.1386], ["W", 0.843, 0.4828, 0.0714], ["Se", 0.51, 0.1496, 0.0033], ["Se", 0.5105, 0.1492, 0.1378], ["W", 0.0106, 0.8155, 0.0711], ["Se", 0.6764, 0.4829, 0.0041], ["Se", 0.6753, 0.4819, 0.1386], ["W", 0.0095, 0.3161, 0.0708], ["Se", 0.6763, 0.982, 0.0032], ["Se", 0.6767, 0.9825, 0.1381], ["Nb", 0.8922, 0.9547, 0.6337], ["O", 0.7949, 0.1679, 0.3444], ["O", 0.2907, 0.075, 0.5503], ["Y", 0.6636, 0.3614, 0.7167], ["Y", 0.1027, 0.2638, 0.6938], ["O", 0.1334, 0.1866, 0.325], ["Nb", 0.8073, 0.9296, 0.7565], ["Nb", 0.8106, 0.2342, 0.6297], ["O", 0.6278, 0.0704, 0.2657], ["O", 0.7159, 0.6529, 0.3028], ["Y", 0.401, 0.0655, 0.4201], ["O", 0.4829, 0.3469, 0.6665], ["Nb", 0.3114, 0.1211, 0.6948], ["O", 0.3824, 0.7977, 0.4595], ["O", 0.8125, 0.0313, 0.515], ["O", 0.3908, 0.8737, 0.5776], ["Nb", 0.9636, 0.1912, 0.4907], ["O", 0.8327, 0.0223, 0.8155], ["O", 0.3919, 0.0573, 0.6457], ["O", 0.5679, 0.0204, 0.3996], ["O", 0.2541, 0.3614, 0.395], ["O", 0.5072, 0.1888, 0.3446], ["O", 0.3628, 0.2469, 0.8573], ["O", 0.9939, 0.6584, 0.4459], ["O", 0.7843, 0.9202, 0.3139], ["O", 0.8657, 0.6418, 0.9], ["O", 0.2972, 0.5406, 0.511], ["O", 0.4311, 0.8017, 0.6796], ["O", 0.748, 0.3892, 0.6363], ["O", 0.1162, 0.1396, 0.4857], ["O", 0.184, 0.7474, 0.2774], ["O", 0.0724, 0.3982, 0.7526], ["O", 0.5704, 0.5883, 0.4814], ["O", 0.204, 0.9066, 0.463], ["O", 0.564, 0.2703, 0.5607], ["Nb", 0.8052, 0.536, 0.4239], ["O", 0.354, 0.3472, 0.5602], ["O", 0.2474, 0.2325, 0.7463], ["O", 0.5999, 0.7872, 0.7568], ["O", 0.288, 0.4317, 0.6585], ["O", 0.3655, 0.9982, 0.2647], ["O", 0.5574, 0.6064, 0.6912], ["O", 0.8363, 0.763, 0.52], ["O", 0.198, 0.9588, 0.7233], ["O", 0.8754, 0.5354, 0.7361], ["O", 0.7272, 0.9469, 0.687], ["O", 0.7309, 0.4417, 0.4865], ["Y", 0.0021, 0.7649, 0.7239], ["Nb", 0.4805, 0.0904, 0.5709], ["O", 0.6332, 0.1013, 0.6125], ["O", 0.0175, 0.9898, 0.5764], ["O", 0.2801, 0.9665, 0.8496], ["O", 0.7894, 0.1772, 0.452], ["O", 0.2373, 0.6303, 0.6025], ["O", 0.9681, 0.0321, 0.7139], ["O", 0.0336, 0.8069, 0.8144], ["O", 0.2877, 0.5658, 0.288], ["Nb", 0.1625, 0.1518, 0.4], ["Nb", 0.5271, 0.1778, 0.2743], ["O", 0.4053, 0.4982, 0.7998], ["Nb", 0.1983, 0.9227, 0.3025], ["O", 0.5243, 0.0534, 0.4994], ["Y", 0.3757, 0.4178, 0.4691], ["Nb", 0.8684, 0.831, 0.3524], ["Nb", 0.3742, 0.7222, 0.5285], ["O", 0.6983, 0.9071, 0.4102], ["O", 0.2828, 0.8654, 0.3687], ["O", 0.0107, 0.3784, 0.4659], ["Nb", 0.6509, 0.9949, 0.4659], ["O", 0.2338, 0.0493, 0.361], ["Nb", 0.1949, 0.1637, 0.56], ["O", 0.2019, 0.1609, 0.6419], ["O", 0.6321, 0.4506, 0.3834], ["O", 0.338, 0.2164, 0.439], ["O", 0.4888, 0.653, 0.5969], ["Nb", 0.7494, 0.4553, 0.5665], ["O", 0.1328, 0.6656, 0.7014], ["Nb", 0.6031, 0.4757, 0.3115], ["Nb", 0.2966, 0.7153, 0.3214], ["O", 0.8162, 0.7639, 0.7719], ["Nb", 0.189, 0.7432, 0.4376], ["Nb", 0.399, 0.319, 0.7935], ["O", 0.062, 0.3798, 0.3378], ["O", 0.1372, 0.8212, 0.6172], ["O", 0.4557, 0.1997, 0.7521], ["O", 0.1554, 0.0347, 0.2569], ["O", 0.1753, 0.6869, 0.5138], ["O", 0.7172, 0.8424, 0.6036], ["O", 0.6636, 0.6828, 0.8534], ["O", 0.1861, 0.3281, 0.2398], ["Nb", 0.867, 0.7609, 0.8572], ["Nb", 0.2311, 0.3829, 0.3143], ["O", 0.9935, 0.9657, 0.3959], ["Nb", 0.2635, 0.7777, 0.6399], ["O", 0.4892, 0.8318, 0.318], ["O", 0.8956, 0.8091, 0.6616], ["O", 0.9992, 0.8109, 0.3155], ["Nb", 0.9965, 0.4727, 0.7118], ["Nb", 0.6648, 0.9768, 0.3421], ["O", 0.9177, 0.1478, 0.6348], ["O", 0.6583, 0.3727, 0.2675], ["O", 0.9333, 0.9262, 0.895], ["Nb", 0.5721, 0.7727, 0.6665], ["O", 0.9302, 0.5861, 0.5632], ["O", 0.6498, 0.5484, 0.5824], ["Y", 0.0674, 0.4732, 0.5498], ["O", 0.6016, 0.4616, 0.7783], ["O", 0.0794, 0.2751, 0.5528], ["O", 0.8442, 0.3167, 0.5602], ["O", 0.2014, 0.6216, 0.3848], ["O", 0.8097, 0.2784, 0.7072], ["Nb", 0.6627, 0.7058, 0.5363], ["O", 0.5755, 0.8189, 0.5147], ["O", 0.4258, 0.4412, 0.3106], ["O", 0.8629, 0.4363, 0.3828], ["O", 0.4116, 0.235, 0.2398], ["Nb", 0.4418, 0.4622, 0.6283], ["Y", 0.0501, 0.809, 0.5355], ["O", 0.9976, 0.1822, 0.4133], ["Nb", 0.5845, 0.6232, 0.7859], ["Nb", 0.9265, 0.308, 0.3881], ["O", 0.8008, 0.6982, 0.4063], ["O", 0.0157, 0.4092, 0.6437], ["H", 0.1321, 0.2335, 0.2315], ["H", 0.5772, 0.9957, 0.2411], ["H", 0.3149, 0.1664, 0.2403], ["H", 0.1287, 0.0882, 0.2813], ["H", 0.9165, 0.9916, 0.8759], ["H", 0.1258, 0.8633, 0.8308], ["H", 0.2981, 0.0566, 0.8596], ["H", 0.3326, 0.9827, 0.817]]}, "structure_after_r2scan": {"lattice_angstrom": [[11.424, 0.0, 0.0], [-5.712, 9.894, 0.0], [0.0, 0.0, 24.683]], "sites_fractional": [["W", 0.1889, 0.6358, 0.0735], ["Se", 0.8559, 0.3027, 0.0062], ["Se", 0.8566, 0.3025, 0.1419], ["W", 0.3563, 0.9685, 0.0733], ["Se", 0.0217, 0.6349, 0.006], ["Se", 0.0225, 0.635, 0.1418], ["W", 0.1889, 0.1344, 0.0728], ["Se", 0.854, 0.7998, 0.008], ["Se", 0.8561, 0.8015, 0.1424], ["W", 0.3549, 0.4689, 0.0731], ["Se", 0.0213, 0.1349, 0.0061], ["Se", 0.0228, 0.1349, 0.1408], ["W", 0.5224, 0.8017, 0.0738], ["Se", 0.1884, 0.4691, 0.0056], ["Se", 0.1894, 0.4703, 0.141], ["W", 0.5224, 0.3028, 0.0735], ["Se", 0.1886, 0.9671, 0.0054], ["Se", 0.1903, 0.9682, 0.1406], ["W", 0.688, 0.6343, 0.0748], ["Se", 0.3557, 0.3021, 0.0052], ["Se", 0.3542, 0.3019, 0.1397], ["W", 0.8554, 0.9678, 0.0743], ["Se", 0.5233, 0.6356, 0.0061], ["Se", 0.5204, 0.6342, 0.142], ["W", 0.6902, 0.1358, 0.0739], ["Se", 0.3564, 0.802, 0.0059], ["Se", 0.3561, 0.8023, 0.1414], ["W", 0.8554, 0.4687, 0.0741], ["Se", 0.5235, 0.1361, 0.0061], ["Se", 0.523, 0.1364, 0.1412], ["W", 0.0224, 0.8011, 0.074], ["Se", 0.6891, 0.4694, 0.0063], ["Se", 0.6882, 0.4681, 0.142], ["W", 0.0227, 0.3028, 0.0738], ["Se", 0.6897, 0.9685, 0.0063], ["Se", 0.6888, 0.9681, 0.1415], ["Nb", 0.8851, 0.9584, 0.6319], ["O", 0.786, 0.1649, 0.3448], ["O", 0.2898, 0.0821, 0.5482], ["Y", 0.6592, 0.3624, 0.7167], ["Y", 0.0974, 0.2664, 0.6934], ["O", 0.1346, 0.1919, 0.3247], ["Nb", 0.7985, 0.9302, 0.7539], ["Nb", 0.8034, 0.2372, 0.6285], ["O", 0.6326, 0.0594, 0.2666], ["O", 0.7176, 0.6466, 0.2997], ["Y", 0.3974, 0.0632, 0.4182], ["O", 0.478, 0.3463, 0.6651], ["Nb", 0.3067, 0.1212, 0.694], ["O", 0.3679, 0.7877, 0.4558], ["O", 0.8113, 0.0355, 0.5173], ["O", 0.3857, 0.8782, 0.5751], ["Nb", 0.9615, 0.1927, 0.4892], ["O", 0.8209, 0.0182, 0.8134], ["O", 0.3832, 0.0527, 0.6439], ["O", 0.5607, 0.0063, 0.4006], ["O", 0.2434, 0.3618, 0.3958], ["O", 0.5304, 0.1848, 0.349], ["O", 0.3591, 0.2512, 0.8555], ["O", 0.9849, 0.6574, 0.4454], ["O", 0.7799, 0.9153, 0.3153], ["O", 0.8573, 0.6512, 0.896], ["O", 0.2901, 0.541, 0.5117], ["O", 0.4257, 0.8061, 0.6763], ["O", 0.7433, 0.3925, 0.6356], ["O", 0.1165, 0.1438, 0.4848], ["O", 0.1992, 0.7735, 0.2683], ["O", 0.071, 0.4068, 0.7499], ["O", 0.5645, 0.5914, 0.4791], ["O", 0.1963, 0.9073, 0.4586], ["O", 0.5608, 0.2737, 0.5593], ["Nb", 0.7955, 0.5328, 0.4211], ["O", 0.3508, 0.3507, 0.5596], ["O", 0.2405, 0.2303, 0.7443], ["O", 0.5912, 0.7888, 0.7533], ["O", 0.2824, 0.4324, 0.6575], ["O", 0.3795, 0.0293, 0.2647], ["O", 0.5519, 0.6073, 0.689], ["O", 0.8278, 0.7675, 0.519], ["O", 0.1933, 0.9567, 0.7207], ["O", 0.8705, 0.538, 0.7358], ["O", 0.7199, 0.9512, 0.6842], ["O", 0.7224, 0.4462, 0.4854], ["Y", 0.992, 0.7677, 0.7275], ["Nb", 0.4703, 0.0923, 0.5676], ["O", 0.6271, 0.1074, 0.6119], ["O", 0.0133, 0.995, 0.5756], ["O", 0.2667, 0.9719, 0.8551], ["O", 0.7869, 0.1788, 0.4522], ["O", 0.231, 0.6404, 0.6008], ["O", 0.9612, 0.0373, 0.7125], ["O", 0.0244, 0.8308, 0.8146], ["O", 0.2694, 0.5678, 0.2864], ["Nb", 0.1603, 0.1521, 0.3981], ["Nb", 0.5558, 0.1872, 0.2786], ["O", 0.3955, 0.4977, 0.797], ["Nb", 0.2026, 0.9422, 0.2953], ["O", 0.519, 0.0532, 0.4985], ["Y", 0.3701, 0.4179, 0.4674], ["Nb", 0.8713, 0.8299, 0.3497], ["Nb", 0.3622, 0.7226, 0.5271], ["O", 0.7035, 0.9106, 0.4127], ["O", 0.281, 0.8682, 0.3656], ["O", 0.0089, 0.3779, 0.4652], ["Nb", 0.6516, 0.9945, 0.4661], ["O", 0.2383, 0.0572, 0.3573], ["Nb", 0.1888, 0.1687, 0.5598], ["O", 0.1992, 0.1624, 0.6409], ["O", 0.6258, 0.4509, 0.3793], ["O", 0.3364, 0.2182, 0.4361], ["O", 0.4812, 0.6529, 0.5959], ["Nb", 0.7434, 0.4578, 0.5652], ["O", 0.1241, 0.6728, 0.6981], ["Nb", 0.5956, 0.4712, 0.3063], ["Nb", 0.2909, 0.7256, 0.3168], ["O", 0.8045, 0.7634, 0.7713], ["Nb", 0.1806, 0.742, 0.4329], ["Nb", 0.3929, 0.3213, 0.7918], ["O", 0.0539, 0.3753, 0.3364], ["O", 0.1316, 0.8275, 0.6105], ["O", 0.4503, 0.2007, 0.7507], ["O", 0.1512, 0.0491, 0.2559], ["O", 0.1667, 0.6888, 0.5113], ["O", 0.7101, 0.8416, 0.6026], ["O", 0.6483, 0.6877, 0.8515], ["O", 0.2045, 0.3316, 0.2419], ["Nb", 0.8537, 0.7736, 0.8579], ["Nb", 0.234, 0.3938, 0.3146], ["O", 0.9955, 0.9656, 0.3947], ["Nb", 0.2562, 0.7901, 0.6381], ["O", 0.4854, 0.8273, 0.3182], ["O", 0.8908, 0.8163, 0.6629], ["O", 0.0051, 0.8147, 0.3142], ["Nb", 0.9925, 0.4787, 0.7094], ["Nb", 0.6596, 0.9718, 0.3419], ["O", 0.9121, 0.1512, 0.6339], ["O", 0.685, 0.3768, 0.275], ["O", 0.9173, 0.9314, 0.9008], ["Nb", 0.5641, 0.7745, 0.6645], ["O", 0.9231, 0.5888, 0.5612], ["O", 0.6429, 0.5503, 0.5814], ["Y", 0.0615, 0.4774, 0.5486], ["O", 0.5943, 0.4649, 0.7767], ["O", 0.0774, 0.276, 0.5526], ["O", 0.8381, 0.3207, 0.559], ["O", 0.1792, 0.6225, 0.3777], ["O", 0.8071, 0.2827, 0.7061], ["Nb", 0.6535, 0.706, 0.535], ["O", 0.5655, 0.8196, 0.514], ["O", 0.4259, 0.4641, 0.3167], ["O", 0.8568, 0.433, 0.3829], ["O", 0.4516, 0.2804, 0.2546], ["Nb", 0.4371, 0.4632, 0.6277], ["Y", 0.0422, 0.8094, 0.5287], ["O", 0.9897, 0.1771, 0.4124], ["Nb", 0.5749, 0.6252, 0.7842], ["Nb", 0.9214, 0.306, 0.3867], ["O", 0.797, 0.6984, 0.4036], ["O", 0.0107, 0.4147, 0.6414], ["H", 0.1501, 0.2388, 0.2304], ["H", 0.5837, 0.9892, 0.2398], ["H", 0.3548, 0.2195, 0.2487], ["H", 0.136, 0.1106, 0.2838], ["H", 0.9143, 0.0058, 0.8831], ["H", 0.1154, 0.8804, 0.8327], ["H", 0.2893, 0.0634, 0.8651], ["H", 0.328, 0.9857, 0.8257]]}, "definitions": "The barrier for holes is the channel's valence edge less the insulator's, and that for electrons is the insulator's conduction edge less the channel's. By our own rule, the glass's valence edge passes over one filled level for every 20 anions, which in oxides usually puts it 0.2 to 0.7 eV under the highest, and with nitrogen can put it further. Its conduction edge passes over up to as many empty levels that are spread over fewer than ten atoms.", "run_times": ["r²SCAN and HSE06 on the channel in our DFT code, 2 runs (3 to 12 atoms): 24 to 45 s each on 16 vCPUs (AMD EPYC, Intel Xeon).", "melt, quench and vibrations of the glass with PET-MAD, 6 runs (99 atoms): 2,454 to 2,585 s each on 4 vCPUs (AMD EPYC).", "r²SCAN relaxation of the glass in our DFT code, 6 runs (99 atoms): 217 to 1,347 s each on 16 vCPUs (AMD EPYC, Intel Xeon).", "levels of the glass in our DFT code, once with HSE06 and twice with dielectric-dependent PBE0, 6 runs (99 atoms): 314 to 1,065 s each on 16 vCPUs (AMD EPYC, Intel Xeon).", "melt and quench of the film with PET-MAD, 16 runs (131 atoms): 2,088 to 4,476 s each on 4 vCPUs (AMD EPYC).", "relaxation of the sheet on the film with PET-MAD and D3, 16 runs (167 atoms): 264 to 765 s each on 4 vCPUs (AMD EPYC, Intel Xeon).", "r²SCAN+rVV10 relaxation of the stack in our DFT code, 16 runs (167 atoms): 78 to 166 s each on 16 vCPUs (AMD EPYC)."]}